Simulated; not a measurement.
{"formula": "Cu2CdSnSe2S2", "space_group": "C2", "property": "point defect", "of": {"defect": "In on Cd's site"}, "method": {"name": "DD-RSH-CAM supercell at one k-point, with the atoms held where r²SCAN left them after a search in PBEsol, and corrected for its size", "program": "VASP 6.6.1, with our DFT code for the band gap and the permittivities, and pydefect 0.10.1 for the correction", "known_error": "Seventeen donors' levels were 0.19 eV from measured ones on average, but the six deeper than 0.1 eV were 0.4 off and the worst 1.7."}, "notes": ["VASP then ran DD-RSH-CAM on two of the defect's structures and on the perfect cell, with the atoms held. Those are the states that were stable in r²SCAN or might become so, and the hybrid hasn't tested any other charge. The valence-band top is the perfect cell's highest level, moved by r²SCAN's step from its k-point to the true top, and the gap of 1.2 eV is DD-RSH-CAM's by our DFT code. These values leave out spin–orbit coupling, which hardly changes the ground state's gap. DD-RSH-CAM's share of exact exchange falls from 100% at short range to 8% at long range, which is the inverse of the crystal's electronic permittivity, and is half way between at 0.4 Å. In our tests DD-RSH-CAM gives Cu₂O its measured gap, but makes those of CuCl, CuBr and CuI 0.5 to 0.8 eV too wide.", "A shallow level's depth isn't the hybrid's own, since the model takes its mass and permittivity from the study in r²SCAN.", "The remaining notes are on the crystal's structure and ground state.", "r²SCAN puts Cu's and Ag's filled d levels too high, so such a compound's gap is typically 0.6 to 1.1 eV too narrow, and can close."], "caution": "Some of these results are doubtful; see the notes after them.", "structure": {"cell": {"a": 12.514, "b": 5.706, "c": 5.722, "beta": 116.73}, "sites": [["Cu", "4c", 0.2497, 0, 0.7203], ["Cd", "2a", 0, 0.992, 0], ["Sn", "2b", 0, 0.5105, 0.5], ["Se", "4c", 0.143, 0.2598, 0.8858], ["S", "4c", 0.1374, 0.7453, 0.3945]], "relaxed_in": "r²SCAN", "starting_structure": "a calculated one from the Open Quantum Materials Database"}, "values": {"host_band_gap_eV": 1.2, "stable_charges": [1, 0], "transition_levels": [{"charges": "+1/0", "above_valence_band_eV": 1.2, "below_conduction_band_eV": 0.0, "kind": "shallow donor"}]}, "ground_state": {"method": "r²SCAN", "program": "our DFT code", "energy_above_hull_meV_per_atom": 16, "magnetic_order": "none"}, "notes_on_the_results": {"notes": ["Those differ slightly, which adds to the error of any difference between the runs, and can by itself fail a check.", "Charges from +1 to −1 were calculated, in a supercell of 48 atoms whose images lie 10.6 Å apart. There, at one mean-value k-point, away from Γ, VASP relaxed ten defect structures with PBEsol, and then, with r²SCAN, the best at each charge that the defect held. A relaxation stops, often at its first step in the second functional, once it is predicted to gain under 4 meV more in the first or 8 meV in the second, and that gain is counted. One that runs out of steps may have up to 50 meV left. The size correction (after Kumagai and Oba) uses a static permittivity of 12.2 to 12.8 by axis, from our DFT code's perturbation theory with r²SCAN. That functional gives this crystal a direct gap of only 0.12 eV, so the permittivity is a rough one, from a coarse k-mesh that avoids the points of high symmetry.", "As the Fermi level rises through the gap, the defect's charge goes from +1 to 0. (+1/0) is shallow: no deeper state of its electron was found, and a hydrogen-like model with a calculated band mass of 0.091 free-electron masses binds it by under 0.01 eV. No negative state was found to be stable in the gap.", "Counting from the valence-band top, the study from r²SCAN's energies, in HSE06's gap of 0.9 eV, has (+1/0) shallow, under 0.01 eV from the conduction-band bottom by a hydrogen-like model.", "At a charge of +1, it has 2 S at 2.51 Å and 2 Se at 2.60 Å, where Cd had 2 S at 2.56 Å and 2 Se at 2.65 Å.", "At a charge of −1 the extra electrons spread widely from each of the search's usual starting structures that settled in PBEsol, whose conduction band lies too low. So four distorted starting structures were relaxed again at a k-point where that band lies 0.13 eV higher. None gave a settled structure with those electrons localised in the gap. A DX centre isn't ruled out.", "With so narrow a gap in r²SCAN the bands are far from parabolic, so the band mass is rough, and so is a shallow level's depth. Only the nearest neighbours are listed, so longer bonds may be left out."]}, "run_times": {"this_property": ["Our DFT code, r²SCAN DFPT permittivity and Born charges with their ground state (8 atoms, 200 k-points, 10×10×10 k-mesh for the density and further k-points of its own for the field's response): 2.1 min on 16 vCPUs (AMD EPYC).", "Our DFT code, RPA@r²SCAN dielectric matrix at one q-point with its ground state (8 atoms, 4 k-points, 761 empty bands, 150 eV screening cutoff): 20 s on 16 vCPUs (AMD EPYC).", "Our DFT code, DD-RSH-CAM single point (8 atoms, 75 k-points): 1.9 min on 16 vCPUs (AMD EPYC).", "Our DFT code, DD-RSH-CAM's screened stand-in single point with band energies (8 atoms, 75 k-points, bands at 1 k-point): 2.1 min on 16 vCPUs (AMD EPYC).", "Our DFT code, r²SCAN single point (8 atoms, 48 k-points): 10 s on 4 vCPUs (AMD EPYC).", "Our DFT code, HSE06 single point with band energies, 2 runs (8 atoms, 75 k-points): 2.0 min (bands at 1 k-point) and 2.0 min (bands at 5 k-points) on 16 vCPUs (AMD EPYC).", "Our DFT code, HSE06 single point (8 atoms, 75 k-points): 82 s on 16 vCPUs (AMD EPYC).", "Our DFT code, r²SCAN single point with band energies (8 atoms, 5×5×5 k-mesh, bands at 4 k-points): 16 s on 4 vCPUs (AMD EPYC).", "Our DFT code, r²SCAN DFPT permittivity and Born charges with their ground state (8 atoms, 48 k-points): 2.9 min on 16 vCPUs (AMD EPYC).", "Our DFT code, r²SCAN DFPT Γ-point phonons with their ground state (8 atoms, 48 k-points): 16 min on 16 vCPUs (AMD EPYC).", "pydefect, finite-size charge corrections, 10 runs: 2 s each on 4 vCPUs (AMD EPYC), summing to 20 s.", "Its runs, timed or not, include those on the perfect crystal, and the semilocal search for the defect's structures."]}}